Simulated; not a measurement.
{"material": "amorphous Ga₁₈As₆Te₇₆", "nominal_atomic_percent": {"As": 6.0, "Ga": 18.0, "Te": 76.0}, "how_its_cells_were_made": "A learned potential (a NEP) cooled 6 melts of about 100 atoms (starting temperature 1200 K) at 0.7 K/ps, under 0.3 GPa, and another, PET-MAD, annealed them. VASP, in r²SCAN+rVV10 without spin, then relaxed each glass's atoms and volume at 0 K. The melts were cooled under a load, which was chosen to bring six trial glasses near their measured densities. So fast a quench leaves more disorder than a real glass has, and the composition may really crystallise or unmix.", "cell": "Number 2 of 6. One cell's values scatter about the glass's.", "atoms_in_the_cell": {"As": 6, "Ga": 18, "Te": 76}, "structure": {"method": "A learned potential's quench, last relaxed in r²SCAN+rVV10 by our DFT code.", "cubic_cell_side_angstrom": 15.126, "positions_angstrom": {"As": [[10.62, 11.09, 9.29], [11.35, 1.57, 5.79], [9.21, 5.45, 13.43], [6.57, 12.08, 5.66], [0.33, 7.4, 6.55], [7.85, 5.68, 3.88]], "Ga": [[14.62, 7.17, 13.82], [6.9, 7.5, 1.08], [7.16, 1.74, 1.71], [3.19, 3.54, 13.81], [11.86, 8.5, 12.45], [0.16, 9.46, 11.33], [1.69, 1.53, 8.73], [1.93, 14.93, 12.45], [12.24, 12.3, 6.12], [2.01, 12.32, 0.69], [5.31, 3.86, 8.01], [10.77, 1.82, 13.72], [3.65, 0.1, 0.73], [5.85, 8.59, 5.25], [4.78, 14.91, 7.47], [3.31, 7.12, 11.9], [14.51, 0.15, 5.31], [4.53, 10.95, 12.9]], "Te": [[11.34, 9.34, 3.32], [12.56, 3.34, 4.21], [8.45, 13.12, 2.66], [12.07, 7.26, 5.02], [2.59, 3.78, 1.24], [15.05, 5.02, 0.16], [1.89, 5.54, 10.29], [1.29, 14.44, 9.98], [5.85, 5.4, 2.14], [10.26, 0.86, 10.06], [15.03, 0.57, 13.96], [0.68, 4.82, 6.25], [0.99, 3.82, 12.37], [8.25, 1.74, 12.91], [0.91, 10.21, 1.82], [14.13, 11.7, 12.18], [4.48, 12.86, 1.26], [13.33, 11.41, 2.79], [10.01, 7.02, 11.34], [1.2, 13.52, 5.79], [10.95, 3.59, 9.96], [14.11, 6.21, 2.56], [7.85, 8.4, 3.48], [11.51, 0.87, 0.95], [12.55, 12.71, 8.67], [8.69, 7.17, 7.62], [8.72, 2.55, 3.72], [5.02, 3.86, 5.49], [4.09, 10.35, 4.38], [2.39, 8.26, 7.96], [5.31, 0.49, 9.94], [2.16, 12.28, 13.12], [14.43, 11.06, 5.32], [4.49, 1.85, 2.44], [13.29, 0.96, 7.61], [1.7, 8.58, 13.4], [15.11, 2.27, 3.97], [8.75, 13.35, 6.85], [11.35, 8.03, 7.56], [14.72, 3.17, 8.58], [10.04, 11.08, 5.44], [6.74, 4.38, 11.11], [9.31, 7.4, 0.1], [3.66, 2.86, 9.93], [11.52, 4.37, 13.98], [12.16, 14.44, 4.45], [7.46, 2.46, 8.8], [5.65, 9.67, 0.16], [12.7, 8.58, 14.88], [1.4, 6.71, 4.13], [6.65, 0.97, 6.01], [7.27, 3.49, 14.92], [3.5, 8.92, 2.03], [4.9, 5.58, 13.3], [6.69, 12.39, 12.61], [0.94, 10.36, 9.04], [6.99, 9.44, 7.44], [7.67, 14.65, 0.46], [10.22, 11.73, 0.9], [4.12, 1.02, 13.42], [4.76, 12.29, 7.5], [2.65, 0.89, 6.34], [8.42, 12.69, 9.52], [4.23, 6.56, 5.76], [13.83, 7.25, 11.2], [1.01, 14.77, 1.2], [5.81, 14.17, 4.12], [9.68, 4.03, 7.56], [7.46, 8.41, 11.26], [9.85, 4.78, 2.45], [4.53, 9.27, 10.89], [11.41, 11.09, 11.89], [5.77, 6.14, 9.08], [12.18, 0.39, 11.95], [8.07, 10.07, 13.44], [12.26, 13.53, 0.1]]}}, "density": {"method": "The volume that VASP's r²SCAN+rVV10 gave after the learned potential's quench.", "known_error": "It was about 4% under the measured density in 32 chalcogenide glasses and films.", "g_per_cm3": 5.47}, "thermal_conductivity": {"method": "Calculated by the harmonic theory of Allen and Feldman, in r²SCAN+rVV10 without spin, by our plane-wave PAW DFT code. That relaxed the cell's atoms again at its volume, to 0.003 eV/Å, and found its force constants by perturbation theory, at 420 eV and Γ. They were interpolated to 4×4×4 wavevectors, with the long-ranged forces of the Born charges. A mode's diffusivity sums its couplings to the others by the heat flux, and we gave that sum's delta function a Gaussian's standard deviation of 0.28 meV, which is four spacings of the lower half of the modes. The modes have Bose–Einstein statistics, and the structure is frozen at every temperature. Anharmonicity, the long free paths of sound waves, any electrons' heat and a film's interfaces are left out.", "known_error": "It usually reads low, and it failed its check on changes. For about 35 chalcogenide glasses and films at room temperature, it gave a median of about 0.75 of the measured value, and 0.6 to 1.15 for eight in ten. Most bulk selenides read about 0.7, as did Ge₂Sb₂Te₅, the best-measured film, while one laboratory's films and two Te-rich glasses mostly read high. It followed the changes among bulk Ge–Ga–Se glasses, but among like tellurides it did worse than assuming none. Other temperatures are unchecked, and many such glasses soften or crystallise below 600 K.", "at_300_k_w_per_m_k": 0.128, "along_x_y_and_z_at_300_k_w_per_m_k": [0.133, 0.125, 0.127], "by_temperature_w_per_m_k": {"100 K": 0.121, "150 K": 0.125, "200 K": 0.127, "250 K": 0.128, "300 K": 0.128, "400 K": 0.129, "500 K": 0.129, "600 K": 0.129}}, "dielectric_response": {"method": "Perturbation theory in r²SCAN+rVV10 by our DFT code, on one shifted k-point, with the ions' part from the harmonic modes at Γ. One soft mode can dominate that part in a cell.", "known_error": "These weren't checked against measurements, and defect levels in a quenched cell's gap can inflate them. In 99 chalcogenide cells the electronic constant was a median 6% above that of a method in VASP, and the static one 9%. In this cell, the program warned that the k-points may be too few for this response.", "electronic_dielectric_constant": 15.5, "static_dielectric_constant": 30.8, "mean_born_charges_e": {"As": 2.04, "Ga": 2.4, "Te": -0.73}}, "run_times": ["r²SCAN+rVV10 relaxation, perturbation theory with a field and Allen–Feldman sums in our DFT code (100 atoms): 5,056 s on 16 vCPUs (AMD EPYC)."]}